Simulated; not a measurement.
{"material": "amorphous SiO₂/largely crystalline HfO₂ with an oxide layer of 50% C and 50% Dy", "family": "dipole layers between amorphous silica and largely crystalline hafnia", "design": {"dopant": "Dy", "codopant": "C", "share": 50}, "added_cations_1e14_per_cm2": {"C": 3.63, "Dy": 3.63}, "method": "Learned potentials made this structure. NEP89 quenched the two films, and PET-MAD relaxed them, and then, with every mass set to 25 u, melted the middle of the stack at 5000 K, held it at 3200 K for 4.5 ps, cooled it to 1400 K in 9 ps and then to 100 K, and relaxed it. r²SCAN in our DFT code at 500 eV (PAW, Γ point, dipole correction) then relaxed it for up to 12 steps, towards 0.12 eV/Å. Atoms tagged 0 stayed where the potentials put them, and those tagged 2 moved as one body. The undoped stacks' and crystalline oxides' values were calculated beforehand in our DFT code, with the same PAW files. A threshold shift is the vacuum step of a blank, which is the same stack with a layer of HfO₂, less this stack's. The learned potential is poor for open 4f shells, so it melted Y in place of Dy, and only the DFT relaxation tells the two apart. There Dy is trivalent, with its 4f electrons held in the core, so their levels are left out of the gap. In trials with C alone, no chain of bonds joined the silica to the hafnia in 12 of 16 cells. The shift of such a cell is that of two separate faces with the oxide between them, and not of a bonded gate stack. About half of the carbon was free CO₂.", "check_against_measurements": "This method missed its check: for six elements, differences between mean shifts were 0.32 V off, where 0.25 was allowed and predicting no change gives 0.44. That supports a large change's direction, and not its size. The other quantities are unchecked. No measured shift was compared for C. Measured with Dy alone, in other stacks: about −0.25 V from a 1 nm cap, of which an unknown share reached the interface (Van Elshocht et al., Journal of Vacuum Science and Technology B 27, 209, 2009).", "limits": "There is no silicon channel, gate metal or fixed charge, and the layer was put at the interface by hand. The potentials have no explicit long-range electrostatics. PET-MAD's energies favour large dipoles more than r²SCAN's do, so it probably exaggerates differences between layers. The slab's free faces can set its gap. The melt's height is fixed by an assumed volume for each oxide, which the added thickness mostly repeats.", "note": "This is one small glass. Its step scatters from glass to glass by 0.6 to 1.2 V, depending on the layer, so only the mean of many is a prediction. A state's shares are as our DFT code divides it among the atoms, and another division would give other shares.", "caution": "Some of these results are doubtful; see the notes after them.", "zero_of_the_shifts": "The blank only adds HfO₂ to HfO₂, which should shift nothing, yet its vacuum step lies 0.26 ± 0.05 V from that of the stack with no layer, for an unknown cause. So the zero of these shifts is unsure by about that much, and those from the blank were mostly more negative than the measured ones.", "threshold_shift_of_all_cells_V": {"mean": -0.302, "standard_error": 0.087, "cells": 124, "mean_from_the_stack_with_no_layer": -0.033}, "r2SCAN": {"vacuum_step_hafnia_less_silica_eV": -2.132, "slab_gap_eV": 3.72, "highest_filled_state_shares": {"O": 0.95, "Si": 0.03, "Hf": 0.0, "C": 0.0, "Dy": 0.02}, "lowest_empty_state_shares": {"O": 0.48, "Si": 0.0, "Hf": 0.52, "C": 0.0, "Dy": 0.0}, "threshold_shift_V": 0.458, "largest_force_left_eV_per_angstrom": 0.427, "dopants": {"C": {"effective_coordination_number": 2.45, "oxygen_bond_angstrom": 1.219, "share_of_its_oxygens_on_Si": 0.0, "share_of_its_oxygens_on_Hf": 0.5}, "Dy": {"effective_coordination_number": 4.71, "oxygen_bond_angstrom": 2.233, "share_of_its_oxygens_on_Si": 0.26, "share_of_its_oxygens_on_Hf": 0.74}}, "Si_O_Si_bridges": 45, "oxygens_on_one_Si": 6, "O_O_bonds": 0}, "structure_from_the_learned_potentials": {"cell_angstrom": [10.5, 10.5, 30.0], "elements": "O O O Si O O O Si Si Si O O O O Si O O O O O O O O O O Si Si O O O Si Si O Si O O Si O O O Si Si Si O Si O O Si O O O O O O O O Si O Si O O Si Si O Si O Si Si O Si O O O Hf O O Hf O O Hf O O O Hf O O Hf Hf Hf O O Hf Hf O O O Hf Hf O O O O O O O Hf O Hf Hf Hf O O O O O O O Hf O O Hf O O Hf O Hf O O O Hf Hf O Hf O O O O O O O O Hf Hf O C C C O O Dy O O O Dy O O O O O O Dy C O O O Dy", "tags": "1001110110101101100000101001101011100010000010100111001000101100001101112212211111121222211122112122221221111212122211112211211111112121122221211111111111111111111111", "positions_angstrom": [[9.338, 1.167, 13.231], [8.244, 7.063, 5.203], [1.873, 1.411, 7.022], [4.857, 0.38, 15.17], [2.509, 2.395, 12.466], [2.268, 6.207, 10.152], [1.326, 9.439, 7.292], [6.522, 6.214, 10.728], [9.99, 2.72, 9.737], [7.905, 9.722, 8.499], [7.278, 2.433, 12.195], [9.821, 8.393, 6.481], [6.861, 7.724, 11.265], [2.546, 5.045, 12.28], [4.308, 3.884, 6.412], [1.817, 0.817, 14.481], [5.659, 3.29, 10.326], [9.495, 9.501, 8.828], [7.973, 9.884, 5.288], [5.726, 4.216, 5.688], [7.394, 2.097, 5.556], [3.8, 10.243, 7.517], [2.25, 2.926, 17.148], [7.485, 3.846, 7.605], [7.27, 5.916, 9.295], [7.238, 3.66, 5.992], [0.405, 1.994, 6.772], [0.751, 3.183, 10.709], [7.077, 5.055, 11.72], [1.698, 5.361, 7.758], [3.341, 9.239, 11.262], [2.68, 9.256, 8.139], [3.16, 3.842, 10.262], [2.778, 0.982, 13.215], [9.134, 1.597, 10.57], [7.784, 0.582, 7.618], [1.443, 4.853, 6.228], [3.001, 4.612, 5.717], [5.231, 3.832, 13.054], [8.394, 4.509, 5.213], [8.338, 4.94, 8.463], [3.43, 1.327, 7.412], [1.965, 6.646, 8.698], [0.536, 7.417, 8.754], [6.521, 9.322, 11.133], [4.382, 4.26, 8.015], [9.222, 4.141, 9.54], [0.031, 8.687, 7.884], [7.431, 8.528, 7.46], [2.518, 10.263, 12.183], [4.313, 0.849, 13.725], [4.935, 9.562, 11.338], [0.649, 3.451, 6.135], [0.347, 5.81, 5.424], [6.814, 9.781, 9.624], [4.195, 2.248, 6.324], [9.213, 5.822, 5.74], [9.158, 5.789, 7.366], [6.255, 3.623, 11.848], [9.852, 1.128, 5.892], [4.861, 6.062, 10.811], [2.154, 3.602, 11.471], [8.248, 0.815, 6.064], [3.086, 7.684, 8.079], [8.273, 8.459, 6.045], [10.147, 2.132, 8.167], [3.311, 6.206, 11.353], [4.356, 3.334, 9.363], [3.798, 1.894, 8.884], [8.333, 1.233, 11.978], [3.184, 7.734, 11.929], [2.676, 9.462, 9.779], [9.108, 1.023, 22.521], [5.184, 9.86, 23.222], [9.209, 1.6, 16.831], [3.91, 2.717, 24.419], [5.383, 6.18, 22.909], [4.969, 6.408, 20.7], [9.451, 7.906, 21.984], [2.24, 4.235, 20.787], [4.696, 4.401, 17.2], [3.741, 4.092, 19.515], [7.736, 10.115, 17.528], [2.804, 7.742, 24.166], [5.559, 9.333, 21.275], [1.016, 4.393, 22.726], [5.277, 2.647, 22.879], [7.738, 0.98, 24.057], [0.346, 6.389, 22.709], [8.895, 5.174, 14.803], [6.159, 2.546, 20.782], [4.129, 8.301, 20.18], [2.564, 4.396, 24.028], [3.365, 9.697, 24.614], [8.898, 3.761, 22.177], [7.15, 6.853, 21.955], [10.445, 2.591, 22.986], [9.261, 0.256, 18.794], [5.983, 8.128, 23.711], [6.832, 5.968, 24.406], [3.77, 4.3, 22.383], [6.298, 4.366, 22.502], [4.057, 7.265, 18.354], [8.698, 9.501, 24.019], [1.109, 8.338, 23.256], [7.481, 5.108, 16.992], [1.457, 2.45, 21.201], [0.007, 2.956, 17.799], [6.021, 0.529, 20.152], [7.959, 7.602, 23.58], [7.02, 3.425, 16.067], [9.106, 2.65, 24.539], [5.305, 9.466, 18.915], [1.433, 2.726, 24.591], [1.534, 6.151, 24.47], [1.088, 0.734, 23.051], [7.832, 10.212, 20.148], [4.261, 2.566, 18.0], [6.792, 4.411, 18.806], [3.659, 1.313, 19.465], [10.195, 9.83, 22.458], [3.837, 7.77, 22.508], [10.463, 10.282, 20.513], [5.022, 5.616, 18.847], [6.121, 0.037, 24.797], [1.87, 0.706, 20.169], [6.806, 6.864, 18.327], [1.21, 6.104, 20.799], [0.641, 7.284, 17.587], [10.402, 5.92, 19.127], [7.793, 3.658, 20.378], [9.614, 8.061, 18.94], [7.87, 4.294, 23.904], [6.331, 6.212, 15.798], [6.401, 0.919, 22.492], [0.94, 4.188, 19.145], [8.807, 5.611, 20.157], [6.631, 2.732, 24.387], [9.262, 6.026, 23.916], [3.787, 0.921, 22.543], [3.989, 6.008, 24.428], [7.108, 1.427, 16.646], [2.663, 1.116, 24.19], [0.744, 1.223, 18.563], [9.222, 5.808, 13.873], [2.459, 7.367, 14.827], [10.438, 8.287, 17.921], [4.356, 9.49, 15.782], [9.565, 6.435, 12.978], [10.352, 0.904, 14.98], [3.379, 6.66, 14.92], [6.088, 1.658, 18.358], [8.954, 2.387, 19.307], [5.817, 8.483, 17.038], [9.478, 4.825, 17.57], [7.514, 10.294, 11.974], [2.513, 9.352, 20.382], [2.695, 3.798, 15.115], [6.507, 0.283, 15.157], [4.683, 1.69, 16.196], [7.664, 7.808, 20.162], [1.936, 3.282, 15.925], [10.464, 9.44, 17.418], [0.635, 3.082, 15.718], [1.529, 8.043, 14.74], [4.959, 4.566, 15.018]]}, "structure_after_r2SCAN": {"cell_angstrom": [10.5, 10.5, 30.0], "elements": "O O O Si O O O Si Si Si O O O O Si O O O O O O O O O O Si Si O O O Si Si O Si O O Si O O O Si Si Si O Si O O Si O O O O O O O O Si O Si O O Si Si O Si O Si Si O Si O O O Hf O O Hf O O Hf O O O Hf O O Hf Hf Hf O O Hf Hf O O O Hf Hf O O O O O O O Hf O Hf Hf Hf O O O O O O O Hf O O Hf O O Hf O Hf O O O Hf Hf O Hf O O O O O O O O Hf Hf O C C C O O Dy O O O Dy O O O O O O Dy C O O O Dy", "tags": "1001110110101101100000101001101011100010000010100111001000101100001101112212211111121222211122112122221221111212122211112211211111112121122221211111111111111111111111", "positions_angstrom": [[9.374, 1.088, 13.216], [8.244, 7.063, 5.203], [1.873, 1.411, 7.022], [4.908, 0.692, 14.949], [2.309, 2.416, 12.465], [2.292, 6.175, 10.134], [1.326, 9.439, 7.292], [6.53, 6.229, 10.717], [9.996, 2.73, 9.721], [7.905, 9.722, 8.499], [7.35, 2.463, 12.189], [9.821, 8.393, 6.481], [6.852, 7.742, 11.264], [2.53, 5.076, 12.275], [4.308, 3.884, 6.412], [1.814, 0.826, 14.5], [5.743, 3.276, 10.266], [9.495, 9.501, 8.828], [7.973, 9.884, 5.288], [5.726, 4.216, 5.688], [7.394, 2.097, 5.556], [3.8, 10.243, 7.517], [2.084, 2.985, 16.969], [7.485, 3.846, 7.605], [7.279, 5.934, 9.287], [7.238, 3.66, 5.992], [0.405, 1.994, 6.772], [0.784, 3.261, 10.602], [7.087, 5.072, 11.71], [1.698, 5.361, 7.758], [3.328, 9.25, 11.262], [2.68, 9.256, 8.139], [3.266, 3.819, 10.344], [2.687, 1.016, 13.17], [9.188, 1.593, 10.581], [7.784, 0.582, 7.618], [1.443, 4.853, 6.228], [3.001, 4.612, 5.717], [5.226, 3.804, 12.97], [8.394, 4.509, 5.213], [8.338, 4.94, 8.463], [3.43, 1.327, 7.412], [1.965, 6.646, 8.698], [0.536, 7.417, 8.754], [6.506, 9.338, 11.12], [4.382, 4.26, 8.015], [9.194, 4.135, 9.548], [0.031, 8.687, 7.884], [7.431, 8.528, 7.46], [2.471, 10.25, 12.184], [4.269, 1.028, 13.52], [4.921, 9.578, 11.348], [0.649, 3.451, 6.135], [0.347, 5.81, 5.424], [6.8, 9.781, 9.612], [4.195, 2.248, 6.324], [9.213, 5.822, 5.74], [9.158, 5.789, 7.366], [6.296, 3.618, 11.803], [9.852, 1.128, 5.892], [4.873, 6.079, 10.807], [2.14, 3.639, 11.451], [8.248, 0.815, 6.064], [3.086, 7.684, 8.079], [8.273, 8.459, 6.045], [10.147, 2.132, 8.167], [3.324, 6.211, 11.342], [4.398, 3.321, 9.358], [3.798, 1.894, 8.884], [8.364, 1.228, 11.972], [3.179, 7.739, 11.915], [2.675, 9.47, 9.779], [8.839, 1.184, 22.381], [4.915, 10.02, 23.082], [9.13, 1.862, 16.665], [3.641, 2.878, 24.279], [5.114, 6.341, 22.769], [4.657, 6.494, 20.592], [9.19, 8.071, 21.84], [2.026, 4.384, 20.665], [4.429, 4.483, 17.152], [3.577, 4.121, 19.459], [7.671, 10.448, 17.412], [2.534, 7.903, 24.026], [5.284, 9.514, 21.13], [0.747, 4.554, 22.586], [5.008, 2.808, 22.739], [7.468, 1.141, 23.917], [0.077, 6.55, 22.569], [8.768, 6.079, 14.949], [6.057, 2.677, 20.614], [3.928, 8.413, 20.036], [2.294, 4.557, 23.888], [3.095, 9.858, 24.474], [8.651, 3.938, 22.039], [6.878, 7.043, 21.789], [10.176, 2.752, 22.846], [9.13, 0.448, 18.688], [5.714, 8.289, 23.571], [6.563, 6.128, 24.266], [3.501, 4.461, 22.243], [6.029, 4.526, 22.362], [3.86, 7.289, 18.209], [8.428, 9.662, 23.879], [0.84, 8.498, 23.116], [7.386, 5.425, 16.905], [1.238, 2.612, 21.078], [-0.087, 3.145, 17.613], [5.837, 0.641, 19.956], [7.69, 7.762, 23.44], [6.938, 3.719, 16.014], [8.837, 2.811, 24.398], [5.145, 9.509, 18.756], [1.164, 2.887, 24.451], [1.265, 6.312, 24.33], [0.818, 0.895, 22.91], [7.66, 10.339, 20.022], [4.041, 2.648, 17.862], [6.646, 4.598, 18.668], [3.5, 1.389, 19.359], [9.926, 9.991, 22.317], [3.568, 7.931, 22.367], [10.299, 10.439, 20.407], [4.835, 5.634, 18.78], [5.852, 0.198, 24.657], [1.702, 0.842, 20.084], [6.676, 7.028, 18.198], [1.036, 6.277, 20.689], [0.523, 7.502, 17.411], [10.301, 6.122, 18.969], [7.64, 3.8, 20.213], [9.487, 8.313, 18.743], [7.601, 4.454, 23.764], [6.032, 6.316, 15.75], [6.132, 1.079, 22.352], [0.822, 4.38, 18.987], [8.702, 5.82, 19.995], [6.362, 2.893, 24.247], [8.993, 6.187, 23.776], [3.518, 1.081, 22.403], [3.72, 6.169, 24.288], [7.043, 1.679, 16.535], [2.394, 1.277, 24.05], [0.608, 1.408, 18.478], [9.062, 6.484, 13.893], [2.335, 7.302, 14.631], [10.313, 8.504, 17.722], [4.469, 9.806, 15.607], [9.382, 6.907, 12.879], [10.32, 0.862, 15.005], [3.341, 6.76, 14.863], [5.87, 1.8, 18.192], [8.8, 2.552, 19.154], [5.323, 8.335, 16.875], [9.397, 5.012, 17.431], [7.502, 10.312, 11.953], [2.309, 9.453, 20.168], [2.61, 3.893, 14.966], [6.545, 0.764, 14.888], [4.626, 2.023, 15.942], [7.539, 7.981, 20.002], [1.809, 3.38, 15.73], [10.333, 9.651, 17.185], [0.522, 3.209, 15.503], [1.335, 7.84, 14.438], [4.928, 4.428, 14.976]]}, "notes_on_the_results": {"known_limit": "Where our DFT code holds a lanthanide's 4f shell in the core, it uses pslibrary's PAW files with an added f projector. That projector was set by agreement with VASP, so a repeat in VASP isn't wholly independent. "}, "run_times": ["melt and quench of 2 cells with the learned potential PET-MAD, 64 runs (166 atoms): 3,417 to 6,874 s each on 4 vCPUs (AMD EPYC, Intel Xeon).", "r²SCAN relaxation in our DFT code, 124 runs (166 atoms): 164 to 922 s each on 16 vCPUs (AMD EPYC, Intel Xeon).", "HSE06 single point in our DFT code, 4 runs (166 atoms): 474 to 797 s each on 16 vCPUs (AMD EPYC, Intel Xeon)."]}